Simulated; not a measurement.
{"formula": "AcGeIrO6", "space_group": "P-31c", "property": "Bader charges", "method": {"name": "r²SCAN, with Bader's analysis of the density", "program": "our DFT code", "known_error": "In our tests on over 100 crystals, our DFT code's and VASP's mean charges of an element differed by 0.01 e in the median, and by about 0.3 e at most, in perchlorates, where our DFT code's match a calculation with all the electrons."}, "notes": ["A Bader charge is not an oxidation state: in a salt it's usually smaller, and in an alloy it also counts how the atoms share the space.", "Our own script averages the atoms' charges, and gives any maximum of the density on a bond between two like atoms of a non-metal or metalloid to those atoms.", "The values leave out spin–orbit coupling.", "The remaining notes are on the crystal's structure and ground state.", "The ground state's two gaps alone don't show whether spin–orbit coupling has inverted the bands.", "With spin–orbit coupling a gap in r²SCAN is usually too narrow, unless the bands are inverted, so it needn't be nearer the real one than the gap without.", "The magnetic orders were compared without spin–orbit coupling, which is strong on Ir, and can change which is lowest.", "r²SCAN can choose the wrong magnetic order, or give one to a crystal that really has none."], "caution": "The crystal's structure or ground state is in some doubt; see the notes after the results.", "structure": {"cell": {"a": 5.138, "c": 10.731}, "sites": [["Ac", "2b", 0, 0, 0], ["Ge", "2c", "1/3", "2/3", 0.25], ["Ir", "2d", "2/3", "1/3", 0.25], ["O", "12i", 0.0091, 0.386, 0.1497]], "relaxed_in": "r²SCAN", "starting_structure": "a calculated one from the Alexandria database"}, "values": {"mean_charges_e": {"Ac": 2.43, "Ge": 2.5, "Ir": 2.06, "O": -1.17}, "mean_basin_volumes_Å3": {"Ac": 22.6, "Ge": 6.2, "Ir": 11.6, "O": 13.7}}, "ground_state": {"method": "r²SCAN", "program": "our DFT code", "energy_above_hull_meV_per_atom": 15, "magnetic_order": "antiferromagnetic"}, "notes_on_the_results": {"notes": ["The remaining notes are on the crystal's structure and ground state.", "Without a U, the gap in r²SCAN of a compound with moments on an open d shell can be several times too narrow.", "By the formula's charges, its Ir has four 5d electrons, and in an octahedron spin–orbit coupling usually leaves such an ion with no moment (J = 0). So the real crystal may well have no moments on Ir, and no order of them. In our tests K₂OsBr₆ and Ba₂YIrO₆ kept their moments even with the coupling, though both are really non-magnetic (Warzanowski et al., doi:10.1103/PhysRevB.108.125120, 2023; and Hammerath et al., arXiv:1707.06027, 2017)."]}, "run_times": {"this_property": ["Our DFT code, r²SCAN single point with Bader charges (18 atoms, 256 k-points, spin-polarised): 48 s on 16 vCPUs (Intel Xeon)."]}}